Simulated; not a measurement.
{"formula": "Tb3Fe5O12", "space_group": "Ia-3d", "property": "relaxed structure and ground state", "method": {"name": "r²SCANh", "program": "our DFT code", "in_general": "The crystal is relaxed with density functional theory in our DFT code, a plane-wave PAW code, using r²SCANh, a hybrid of r²SCAN with a tenth of exact exchange, with spin. DFT starts from a learned potential's guess (PET-MAD or PET-OMat) where that lies near the starting structure, and from the starting structure too where the guess goes far. A few collinear magnetic orders are tried wherever a moment survives, and the relaxation keeps the starting symmetry unless such an order lowers it. All this is at 0 K, for perfectly ordered crystals, without zero-point energy, spin–orbit coupling, a Hubbard U or long-range dispersion forces. Here r²SCAN relaxes each crystal first and searches its magnetic orders. r²SCANh then relaxes it again on a coarser k-mesh, and its energy is corrected to the usual mesh by the change that r²SCAN shows between the two. That leaves an error of about 2 meV per atom in an insulator, and up to 20 in a metal. Where both functionals give a crystal no moments and a gap of over 0.15 eV, and r²SCAN shows that the coarser mesh displaces its structure, that is corrected in the same way.", "caveats": ["Holding 4f in the core can leave false steps in formation energy against La and Lu, which keep it in the valence. We haven't measured them in r²SCANh. A frozen 4f shell overstates the lanthanides' contraction. In our r²SCAN tests against measured cells, insulators' volumes were typically 2% too large with Pr or Nd and 1 to 2% too small with Dy to Tm, against 0.5% too large with Y, La or Lu.", "Our PAW files hold the 4f electrons of Tb in the core, as those of a trivalent ion, so its 4f moments and levels are left out unless a method treats that shell by name."]}, "notes": ["Tb is calculated as trivalent, with its 4f electrons held in the core, so their moment and levels are left out. Its PAW file is pslibrary's, regenerated by Quantum ESPRESSO 7.5's atomic code with an added f projector that was set by agreement with VASP.", "Holding 4f in the core can leave false steps in formation energy against La and Lu, which keep it in the valence. We haven't measured them in r²SCANh. A frozen 4f shell overstates the lanthanides' contraction. In our r²SCAN tests against measured cells, insulators' volumes were typically 2% too large with Pr or Nd and 1 to 2% too small with Dy to Tm, against 0.5% too large with Y, La or Lu."], "values": {"volume_Å3_per_atom": 11.82, "density_g_per_cm3": 6.66, "formation_energy_eV_per_atom": -2.655, "band_gap_eV": 2.7, "least_direct_gap_eV": 2.85, "magnetic_order_without_4f_moments": "ferrimagnetic", "net_spin_moment_without_4f_moments_μB_per_formula_unit": 5.0, "largest_atomic_spin_moment_without_4f_moments_μB": 3.97}, "structure": {"cell": {"a": 12.367}, "sites": [["Tb", "24c", 0.125, 0, 0.25], ["Fe", "16a", 0, 0, 0], ["Fe", "24d", 0.375, 0, 0.25], ["O", "96h", 0.0275, 0.0564, 0.6503]], "relaxed_in": "r²SCANh", "starting_structure": "a measured one from the Crystallography Open Database", "before_relaxation": {"space_group": "Ia-3d", "cell": {"a": 12.435}, "sites": [["Tb", "24c", 0.125, 0, 0.25], ["Fe", "16a", 0, 0, 0], ["Fe", "24d", 0.375, 0, 0.25], ["O", "96h", 0.0271, 0.0562, 0.6495]]}}, "measured": ["Measured at an unlisted temperature: a = 12.435 Å (Izvestiya Akademii Nauk SSSR, Neorganicheskie Materialy 9, 809, 1973; COD 1525935). The relaxed volume is 1.6% smaller. In the measured cell, the relaxed fractional coordinates put every atom within 0.02 Å of its measured place."], "notes_on_the_results": {"notes": ["Relaxed Tb₃Fe₅O₁₂: space group Ia-3d, 80 atoms in the primitive cell, 11.82 Å³ per atom, 6.66 g/cm³", "Neighbours: Tb has 8 O (4 at 2.36 and 4 at 2.44 Å). Fe1 has 6 O at 2.01 Å [FeO₆ octahedron, angles 84 to 96°]. Fe2 has 4 O at 1.86 Å [FeO₄ tetrahedron, angles 99 to 115°]. O has 2 Fe at 1.86 and 2.01 Å (126° apart) and 2 Tb at 2.36 and 2.44 Å. The shortest Tb–Fe distance is 3.09 Å, Fe–Fe 3.46 Å and Tb–Tb 3.79 Å.", "Formation energy: −2.655 eV per atom, from hcp Tb (space group P6_3/mmc, with weak ferromagnetic 5d moments in r²SCANh), ferromagnetic bcc Fe (space group Im-3m) and O₂ molecules.", "Magnetism: undecided, since a doubled cell would be over our limit of 80 atoms, and so no order that alternates from cell to cell was tried. The results here are for the lowest order that was found without doubling the cell, which is ferrimagnetic, with a net moment of 5.00 μB per formula unit (μ₀M = 0.246 T). That doubt is from r²SCAN's search. Spins are opposed in all of the Fe1–Fe2 pairs at 3.46 Å and in none of the Fe2–Fe2 pairs at 3.79 Å. The moments within atomic spheres, whose radii are about 0.4 of each atom's shortest bond and so grow with it, are Fe1 −3.97, Fe2 3.69, O 0.08 μB. Tb's 4f moment is left out, since its 4f electrons are held in the core. r²SCAN searched the magnetic orders from 78 collinear starts, and its best with opposed spins was then relaxed in r²SCANh, as were parallel spins. In r²SCANh it lies 207 meV per Fe below them. In r²SCAN itself, the best order with opposed spins lies 280 meV per Fe below parallel spins.", "r²SCAN had relaxed the crystal to 11.85 Å³ per atom.", "Band gap (r²SCANh): 2.70 eV, from the top of the valence bands at Γ in the majority spin to the bottom of the conduction bands at Γ in the other. The least direct gap within one spin is 2.85 eV, at Γ. On this structure r²SCAN's gap is 1.48 eV, and its least direct gap within one spin is 1.63 eV."]}, "run_times": {"this_calculation": ["The learned potential PET-OMat, first guess at the structure, which DFT may not use (80 atoms): 15 s on 4 vCPUs (AMD EPYC).", "Our DFT code, r²SCAN single point, 83 runs (80 atoms): from 9 s (3×3×3 k-mesh, light settings) to 3.8 min (3×3×3 k-mesh, spin-polarised, light settings) on 16 vCPUs, summing to 99 min.", "Our DFT code, r²SCAN single point, 2 runs (80 atoms, 2 k-points, spin-polarised): 37 s each on 4 vCPUs (AMD EPYC).", "Our DFT code, r²SCAN relaxation, 2 runs (80 atoms, 3×3×3 k-mesh, spin-polarised): 46 s (4 steps) and 48 s (5 steps) on 16 vCPUs.", "Our DFT code, r²SCANh single point, 5 runs (80 atoms, spin-polarised): from 4.9 min to 17 min (both of those: 2 k-points) on 32 vCPUs, summing to 52 min.", "Our DFT code, PBEsol+U single point, 2 runs (80 atoms, 2×2×2 k-mesh, spin-polarised): 43 to 48 s each on 16 vCPUs (Intel Xeon).", "Our DFT code, r²SCANh relaxation, 2 runs (80 atoms, 2 k-points, spin-polarised, 4 steps): 14 min each on 32 vCPUs (AMD EPYC).", "Our DFT code, r²SCAN single point with band energies, 3 runs (80 atoms, 4×4×4 k-mesh, spin-polarised): from 35 s (bands at 2 k-points) to 87 s (bands at 8 k-points) on 16 vCPUs, summing to 3.1 min.", "Together these used 71 vCPU-hours."]}}